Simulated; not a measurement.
{"subject": "A step of wet etching: the Sn–O bond of Sn(OH)F₂–OSn(OH)₃, attacked in water by OH⁻, with 3 further water molecules", "context": "The cluster is a free molecule that stands for one site of SnO₂, with no lattice to hold it. A metal starts with at most four neighbours here, fewer than it has in many solids, and so may react far more easily than its film. Its levels include its uptake of water, which is taken to be fast, so they aren't like for like with a nonmetal's. It can take up only the case's own few waters, which it shares with any second metal, so it may still have too few. The etchant is met in TMAH, KOH and ammonia baths. Clusters and etchants are crossed systematically, so this needn't be a workable etch, and one step's rate isn't a film's etch rate.", "cluster_smiles": "[OH][Sn]([OH])([OH])[O:2][Sn:1]([OH])([F])[F]", "etchant_smiles": "[OH-:3]", "numbered_atoms": "1 is the centre, 2 leaves it, and 3 or an atom like it attacks. Protons on N, O, S and halogens are free to move, so the names are of the starting forms.", "total_charge": -1, "method": {"search": "A learned potential (OrbMol-v2), with a correction for the solvent that we fitted to DFT, searched at random for the complexes, intermediates and saddles, with protons passing directly or by way of the other molecules. It kept only paths on which the named etchant breaks the named bond, though a water may bind the centre too, and which leave the cluster's other bonds whole. So an attack by another of the molecules, on another bond or on a capping group may be faster. It also left out structures with a further bridge to a metal, which can be much lower. Most of that search ran on a quicker network that we taught to copy the potential, which then refined the lowest. A second search tried more of the waters on each metal, and other ways of sharing them and their protons, at the minima and saddles of the likelier paths, and a third did so again at those that then seemed to decide the barrier. DFT converged those that seemed clearly lower, and ωB97M-V chose among them. B3LYP-D4 binds each of a metal's ligands about 10 kJ/mol more weakly than ωB97M-V. That, and its liking for H₃O⁺, were then allowed for in choosing those forms, the paths and the side wells. All structures are closed shells, so no path by way of radicals, or of the solid's own electrons and holes, was searched.", "structures_and_vibrations": "B3LYP-D4 in PySCF, in a C-PCM continuum of water with SMD's radii (but at least 2 Å for metals), then converged the lowest candidates, followed each saddle downhill to both its ends by relaxations in short steps, and gave the vibrations, by differences of its forces. Its basis is def2-SVP on H to F, and def2-TZVP on heavier atoms without the main groups' f functions, with diffuse functions on N, chalcogens and halogens. Every structure, vibration and energy here is from DFT or beyond. ", "energies": "Final energies are single points by PySCF, in the def2-TZVPD basis with density fitting, in SMD's continuum of water at 25 °C, with SMD18's radii for Br and I and at least 2 Å for each metal. Elements past Kr have def2's scalar-relativistic core potentials, and there is no other relativity, no spin–orbit coupling and no counterpoise correction. The second continuum is C-PCM, with 1.2 times the van der Waals radii (1.32 Å for H, and at least 2.4 Å for metals) and no surface tensions. The values in a vacuum are on the same structures. There most ions with two or more negative charges don't bind their last electrons, which only the basis holds in. CCSD(T) is a composite estimate of its basis limit in a vacuum, with ωB97M-V's solvation energy added: Hartree–Fock in quadruple zeta, MP2's correlation extrapolated from triple and quadruple zeta (both by PySCF), and Psi4's DLPNO-CCSD(T) less its local MP2 in triple zeta, with its normal cut-offs, but for a tight one on pairs and looser ones on triples. The bases are jun-cc-pV(n+d)Z for H, B to F and Al to Cl, cc-pwCVnZ for the d block, and aug-cc-pwCVnZ less its highest diffuse shell for the heavier p block, with core potentials from Cu on. The d block's outer cores and the heavier p block's d shells are correlated, and other cores are frozen. On 14 small reactions of ours, the local approximation was 0.014 eV (0.6% of their mean size) from canonical CCSD(T) on average, and at most 0.04 eV (3%), and bound every complex a little too weakly.", "charges_and_bond_orders": "Charges, Wiberg's bond orders (both in intrinsic atomic orbitals) and frontier levels are ωB97M-V's in SMD. Atoms are numbered by their lines in that point's own structure, and angles are in degrees.", "free_energies": "A free energy adds to each method's energy the zero-point and thermal terms of a rigid rotor and harmonic oscillator, with Grimme's free-rotor entropy for soft modes, at 1 mol/L. Each state is the lowest arrangement that was found for it, with no symmetry number or entropy of conformers, so values are for one bond. Changes of conformer and of hydrogen bonds, the moves of protons away from an intermediate's centre or within the reactants' and products' complexes, and a metal's uptake of water are all taken to be fast.", "barriers_and_rates": "The barrier is the largest rise in free energy along the path, from the separate reactants, their complex, or any intermediate that is reached before that rise's top. B3LYP-D4, with estimated thermal terms, judges which minima off the path are so reached. But where such a minimum seemed deep enough to raise the barrier, and its way in lay within about 30 kJ/mol of that top, ωB97M-V at 25 °C settles it for all methods. Every method's barrier is along the path that is lowest by ωB97M-V, which needn't be its own lowest. Rates are Eyring's, with no tunnelling or recrossing. The continuum is that of pure water at 25 °C at every temperature, which is a rough stand-in for a hot or concentrated bath, and its own entropy is counted in the energy. Bringing molecules together costs a gas's entropy here, so a barrier from the separate reactants probably grows too fast with temperature, by roughly 15 kJ/mol in 100 K, and these rates give no reliable activation energy."}, "known_errors": "These calculations missed their check against measurements, in every method. On 31 measured rates of molecules in water, ωB97M-V's barriers are 13 kJ/mol (17%) off on average, which is over a hundredfold in rate. It orders 49 of 53 clearly different pairs of molecules' rates rightly, but its differences are about as far off as the measured ones are large. Against 19 etch rates of Si, Ge and their compounds, each taken as one site's barrier, it's 27 kJ/mol (30%) off, and orders only 16 of 21 clear pairs rightly, so it doesn't predict selectivities. Its 22 activation energies are 30 kJ/mol (51%) too low on average. No molecule tested an oxidation, fluoride's attack on Si, or any bond of Si or Ge but Si–O, and nothing tested HfO₂, ZrO₂, a low-k film or any III–V compound but AlN. For metals, ωB97M-V's barriers are 15 kJ/mol (29%) too low on average for eight exchanges on dissolved Al and Ga. Against nine etch rates of metals' oxides they are 44 (54%) too low, and order only 8 of 14 clear pairs rightly. Water's own path also runs in such a bath, so a barrier above water's doesn't mean that this etchant slows the step. In our own tests, three new searches in place of the one, with an earlier and less thorough way of following them up, moved 102 barriers by 4 kJ/mol (6%) on average, 13 of them by over 10, and by at most 26. Converging and vibrating the structures again in a triple-zeta basis on every atom moved 21 smaller cases' barriers by 1.2 kJ/mol (1.4%) on average, and by at most 4. The forces leave out the grid's response. Adding it, on a finer grid, moved 34 structures' free energies by 0.3 kJ/mol on average (0.4% of a typical barrier), and by at most 3.", "separate_reactants": {"about": "The zero of every level is the cluster alone at 1 mol/L, and the etchant together with its waters at 1 mol/L, each in the continuum. Its metal has taken up no more water there, so the other levels include any that it then binds.", "cluster": {"centre": "Sn6", "centre's_charge": 2.15, "centre's_neighbours": [{"atoms": "Sn6–O5", "group": "O(Sn), which leaves", "length_ang": 1.95, "bond_order": 0.75, "charge": -1.01, "hydrogen_bonds_accepted": 0}, {"atoms": "Sn6–O7", "group": "OH", "length_ang": 1.96, "bond_order": 0.76, "charge": -0.9, "hydrogen_bonds_accepted": 0, "angle_from_the_leaving_atom": 114}, {"atoms": "Sn6–F8", "group": "F", "length_ang": 1.946, "bond_order": 0.57, "charge": -0.62, "hydrogen_bonds_accepted": 0, "angle_from_the_leaving_atom": 110}, {"atoms": "Sn6–F9", "group": "F", "length_ang": 1.945, "bond_order": 0.58, "charge": -0.62, "hydrogen_bonds_accepted": 0, "angle_from_the_leaving_atom": 110}], "highest_filled_eV": -11.677, "lowest_empty_eV": -0.953}, "etchant_with_its_waters": {"molecules": "OH⁻ + 3 H₂O", "highest_filled_eV": -9.85}}, "mechanism": "hydrolysis, in which the metal's uptake of water isn't counted as a step of its own", "lowest_path_found": [{"point": "the reactants' complex", "molecules": "Sn₂H₁₁O₉F₂⁻", "free_energy_at_25_C_kJ_per_mol": {"ωB97M-V": -216.4, "PBE0-D3(BJ)": -190.2, "r²SCAN-D4": -222.1, "LC-ωPBE-D3(BJ)": -207.9, "ωB97M-V in C-PCM": -241.5}, "energy_without_thermal_terms_by_ωB97M-V_kJ_per_mol": -298.7, "centre": "Sn6", "centre's_charge": 2.03, "centre's_neighbours": [{"atoms": "Sn6–O5", "group": "OH(Sn), which leaves", "length_ang": 2.107, "bond_order": 0.42, "charge": -0.86, "hydrogen_bonds_accepted": 0}, {"atoms": "Sn6–O7", "group": "OH", "length_ang": 2.021, "bond_order": 0.61, "charge": -0.96, "hydrogen_bonds_accepted": 0, "angle_from_the_leaving_atom": 89}, {"atoms": "Sn6–F8", "group": "F", "length_ang": 2.014, "bond_order": 0.46, "charge": -0.69, "hydrogen_bonds_accepted": 0, "angle_from_the_leaving_atom": 92}, {"atoms": "Sn6–F9", "group": "F", "length_ang": 2.018, "bond_order": 0.46, "charge": -0.69, "hydrogen_bonds_accepted": 0, "angle_from_the_leaving_atom": 175}, {"atoms": "Sn6–O10", "group": "OH₂", "length_ang": 2.189, "bond_order": 0.34, "charge": -0.75, "hydrogen_bonds_accepted": 0, "angle_from_the_leaving_atom": 87}, {"atoms": "Sn6–O11", "group": "OH", "length_ang": 2.042, "bond_order": 0.54, "charge": -0.88, "hydrogen_bonds_accepted": 1, "angle_from_the_leaving_atom": 87}]}, {"point": "saddle 1", "what": "Between the two ends of its descents, Sn6–O5 breaks.", "unstable_mode_per_cm": "58i", "that_mode_mostly_changes": ["O5–Sn6"], "free_energy_at_25_C_kJ_per_mol": {"ωB97M-V": -162.8, "PBE0-D3(BJ)": -138.8, "r²SCAN-D4": -165.4, "LC-ωPBE-D3(BJ)": -151.9, "ωB97M-V in C-PCM": -186.2}, "energy_without_thermal_terms_by_ωB97M-V_kJ_per_mol": -247.0, "centre": "Sn6", "centre's_charge": 2.03, "centre's_neighbours": [{"atoms": "Sn6–O5", "group": "OH(Sn), which leaves", "length_ang": 3.133, "bond_order": 0.05, "charge": -0.91, "hydrogen_bonds_accepted": 1}, {"atoms": "Sn6–O7", "group": "OH", "length_ang": 1.987, "bond_order": 0.68, "charge": -0.96, "hydrogen_bonds_accepted": 0, "angle_from_the_leaving_atom": 58}, {"atoms": "Sn6–F8", "group": "F", "length_ang": 2.029, "bond_order": 0.45, "charge": -0.69, "hydrogen_bonds_accepted": 0, "angle_from_the_leaving_atom": 96}, {"atoms": "Sn6–F9", "group": "F", "length_ang": 2.061, "bond_order": 0.39, "charge": -0.64, "hydrogen_bonds_accepted": 1, "angle_from_the_leaving_atom": 82}, {"atoms": "Sn6–O10", "group": "OH", "length_ang": 2.016, "bond_order": 0.59, "charge": -0.87, "hydrogen_bonds_accepted": 1, "angle_from_the_leaving_atom": 75}, {"atoms": "Sn6–O11", "group": "OH", "length_ang": 1.994, "bond_order": 0.67, "charge": -0.94, "hydrogen_bonds_accepted": 0, "angle_from_the_leaving_atom": 166}]}, {"point": "the products' complex", "molecules": "SnH₅O₄F₂⁻ + SnH₆O₅", "free_energy_at_25_C_kJ_per_mol": {"ωB97M-V": -172.5, "PBE0-D3(BJ)": -153.8, "r²SCAN-D4": -178.1, "LC-ωPBE-D3(BJ)": -165.7, "ωB97M-V in C-PCM": -197.9}, "energy_without_thermal_terms_by_ωB97M-V_kJ_per_mol": -256.1, "centre": "Sn6", "centre's_charge": 2.02, "centre's_neighbours": [{"atoms": "Sn6–O5", "group": "OH₂(Sn), which leaves", "length_ang": 4.016, "bond_order": 0, "charge": -0.74, "hydrogen_bonds_accepted": 0}, {"atoms": "Sn6–O7", "group": "OH₂", "length_ang": 2.23, "bond_order": 0.3, "charge": -0.74, "hydrogen_bonds_accepted": 0}, {"atoms": "Sn6–F8", "group": "F", "length_ang": 2.03, "bond_order": 0.44, "charge": -0.69, "hydrogen_bonds_accepted": 0}, {"atoms": "Sn6–F9", "group": "F", "length_ang": 2.025, "bond_order": 0.45, "charge": -0.7, "hydrogen_bonds_accepted": 0}, {"atoms": "Sn6–O10", "group": "OH", "length_ang": 2.031, "bond_order": 0.56, "charge": -0.91, "hydrogen_bonds_accepted": 1}, {"atoms": "Sn6–O11", "group": "OH", "length_ang": 2.029, "bond_order": 0.59, "charge": -0.97, "hydrogen_bonds_accepted": 0}, {"atoms": "Sn6–O13", "group": "OH", "length_ang": 2.058, "bond_order": 0.51, "charge": -0.89, "hydrogen_bonds_accepted": 1}]}], "barrier": {"at_25_C_kJ_per_mol": {"ωB97M-V": 53.6, "PBE0-D3(BJ)": 51.5, "r²SCAN-D4": 56.7, "LC-ωPBE-D3(BJ)": 56.0, "ωB97M-V in C-PCM": 55.3}, "range_over_the_methods_kJ_per_mol": 5.2, "that_range_as_percent_of_ωB97M-V's_barrier": 10, "by_ωB97M-V_it_runs": "from the reactants' complex to saddle 1", "its_parts_by_ωB97M-V_kJ_per_mol": {"energy_in_a_vacuum": 39.7, "the_continuum": 12.1, "zero_point_energy": 1.1, "thermal_enthalpy": -1.5, "minus_T_times_entropy": 2.2}, "the_same_rise_by_the_structures'_B3LYP-D4_kJ_per_mol": 55.6}, "rates": [{"celsius": 25, "barrier_by_ωB97M-V_kJ_per_mol": 53.6, "log10_of_the_rate_per_second_with_1_mol_per_L_of_etchant": {"ωB97M-V": 3.4, "PBE0-D3(BJ)": 3.8, "r²SCAN-D4": 2.9, "LC-ωPBE-D3(BJ)": 3.0, "ωB97M-V in C-PCM": 3.1}}, {"celsius": 80, "barrier_by_ωB97M-V_kJ_per_mol": 53.9, "log10_of_the_rate_per_second_with_1_mol_per_L_of_etchant": {"ωB97M-V": 4.9, "PBE0-D3(BJ)": 5.2, "r²SCAN-D4": 4.4, "LC-ωPBE-D3(BJ)": 4.5, "ωB97M-V in C-PCM": 4.6}}], "net_reaction": {"about": "That bond's reaction with the neutral reagent, between separate molecules in the continuum with no explicit water, each at 1 mol/L but for water, which is pure. Against eight measured equilibria, ωB97M-V's net reactions are 28 kJ/mol (109%) too favourable for the four in which HF replaces a borate's OH, and 6 (47%) off on average for the rest.", "smiles": "O + [OH][Sn]([OH])([OH])[O][Sn]([OH])([F])[F] >> [OH][Sn]([OH])([F])[F] + [OH][Sn]([OH])([OH])[OH]", "free_energy_at_25_C_kJ_per_mol": {"ωB97M-V": -14.3, "PBE0-D3(BJ)": -13.3, "r²SCAN-D4": -12.8, "LC-ωPBE-D3(BJ)": -13.9, "CCSD(T)": -9.2, "ωB97M-V in C-PCM": -11.8}, "energy_without_thermal_terms_by_ωB97M-V_kJ_per_mol": 19.0}, "starts_in_the_search": 12127, "series": ["M(OH)F₂–OM(OH)₃, in which what changes is the element M", "Sn(OH)F₂–OSn(OH)₃ with each etchant"], "structures_ang": {"the separate cluster": ["O -2.413 0.898 -1.633", "Sn -1.031 -0.276 -0.866", "O -1.092 -1.823 -2.082", "O -1.227 -0.654 1.080", "O 0.736 0.644 -0.894", "Sn 1.937 0.837 0.630", "O 1.206 0.173 2.323", "F 3.650 0.002 0.233", "F 2.520 2.685 0.798", "H -2.528 1.710 -1.109", "H -0.416 -2.485 -1.855", "H -1.660 -1.507 1.259", "H 0.316 -0.203 2.116"], "the reactants' complex": ["O 1.674 -0.221 3.236", "Sn 0.997 0.480 1.444", "O 1.424 -1.583 0.719", "O -0.923 -0.253 1.739", "O 0.336 0.825 -0.598", "Sn -0.852 -0.194 -2.009", "O -1.890 1.516 -2.297", "F 0.468 0.190 -3.480", "F -2.049 -1.260 -3.235", "O -2.209 -0.692 -0.364", "O 0.175 -1.879 -1.482", "O 2.872 1.005 0.843", "O 0.491 2.385 1.965", "H 1.692 0.499 3.886", "H 2.372 -1.720 0.557", "H -1.723 -0.534 0.555", "H -2.250 1.547 -3.197", "H -3.012 -0.145 -0.359", "H -0.924 -0.991 2.368", "H -0.393 -2.666 -1.508", "H 2.864 1.271 -0.089", "H -0.432 2.417 2.262", "H 0.945 -1.775 -0.168", "H 0.347 1.778 -0.786"], "saddle 1": ["O 1.447 -1.245 0.526", "Sn -0.588 -1.843 -0.128", "O 0.370 -3.316 -1.148", "O -2.383 -2.269 -0.994", "O -1.155 -0.022 0.613", "Sn 0.561 2.567 0.197", "O -1.353 2.476 -0.330", "F 0.153 3.391 2.006", "F 1.130 1.585 -1.523", "O 1.788 1.253 1.108", "O 1.478 4.191 -0.507", "O -0.051 -0.662 -1.959", "O -0.735 -2.831 1.653", "H 1.756 1.371 2.072", "H 0.408 -4.111 -0.594", "H -3.052 -1.629 -0.706", "H 0.402 0.217 -1.802", "H 1.587 -0.262 0.747", "H 1.464 4.903 0.153", "H 2.159 -1.513 -0.077", "H -0.825 -0.476 -2.517", "H -1.591 1.547 -0.092", "H -1.616 -3.227 1.741", "H -1.355 -0.095 1.559"], "the products' complex": ["O -0.173 -1.577 1.422", "Sn -1.663 -0.252 1.775", "O -1.239 1.653 1.420", "O -1.515 -0.274 3.800", "O -1.990 -0.470 -0.424", "Sn 1.643 0.828 -1.537", "O 1.548 -1.121 -0.457", "F 3.607 0.842 -1.021", "F 1.876 2.602 -2.485", "O 1.166 1.708 0.231", "O 2.040 -0.272 -3.195", "O -3.543 -0.894 1.949", "O -0.375 0.757 -1.932", "H 0.276 -1.821 2.248", "H -0.355 1.698 0.960", "H -0.703 0.172 4.087", "H 0.860 -1.266 0.277", "H 1.911 1.696 0.850", "H -2.025 -1.393 -0.726", "H 2.994 -0.280 -3.370", "H -3.964 -0.980 1.078", "H 1.480 -1.880 -1.060", "H -0.548 0.506 -2.852", "H -1.309 0.017 -1.039"]}, "run_times": ["search by a learned potential (OrbMol-v2) plus a model of solvation (24 atoms): 537 s on 32 vCPUs (AMD EPYC).", "convergence of saddles, with the descents to their ends, by B3LYP-D4 in C-PCM water, in PySCF, 2 runs (24 atoms): 637 to 1,172 s each on 8 vCPUs (AMD EPYC).", "relaxation of the lowest candidates by B3LYP-D4 in C-PCM water, in PySCF, 4 runs (13 to 24 atoms): 306 to 811 s each on 8 vCPUs (AMD EPYC, Intel Xeon).", "search by a learned potential (OrbMol-v2) plus a model of solvation, 5 runs (11 to 24 atoms): 67 to 610 s each on 16 vCPUs (AMD EPYC, Intel Xeon).", "vibrations by B3LYP-D4 in C-PCM water, in PySCF, 4 runs (13 to 24 atoms): 202 to 1,490 s each on 16 vCPUs (AMD EPYC, Intel Xeon).", "def2-TZVPD single points in PySCF, in four functionals in SMD water, and in ωB97M-V also in C-PCM and a vacuum, 5 runs (24 atoms): 578 to 979 s each on 8 vCPUs (AMD EPYC, Intel Xeon).", "relaxation of the lowest candidates by B3LYP-D4 in C-PCM water, in PySCF, 4 runs (3 to 11 atoms): 17 to 129 s each on 4 vCPUs (AMD EPYC).", "vibrations by B3LYP-D4 in C-PCM water, in PySCF, 4 runs (3 to 11 atoms): 7 to 149 s each on 4 vCPUs (AMD EPYC, Intel Xeon).", "search by a learned potential (OrbMol-v2) plus a model of solvation, 3 runs (3 to 9 atoms): 10 to 190 s each on 4 vCPUs (AMD EPYC).", "def2-TZVPD single points in PySCF, in four functionals in SMD water, and in ωB97M-V also in C-PCM and a vacuum, 5 runs (3 to 13 atoms): 18 to 385 s each on 4 vCPUs (AMD EPYC)."]}